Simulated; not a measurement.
{"formula": "Cs2CdSnO4", "space_group": "I-4", "property": "effective masses", "method": {"name": "r²SCAN without spin–orbit coupling or phonons, as the bare bands' conductivity masses, averaged over each edge's carriers at 300 K", "program": "The DFT code and BoltzTraP2 26.3.1", "known_error": "We have no test on bands as narrow as its holes', whose masses depend strongly on the functional, and whose real carriers often hop as small polarons, while in our tests the electrons' masses of 12 semiconductors were 8% off HSE06's."}, "notes": ["A carrier's mass is the harmonic mean over directions.", "The distance to the next band is the least at one k-point, among the states within 0.1 eV of the edge.", "The remaining notes are on the crystal's structure and ground state.", "The gap of an oxide of Zn, Cd, In or tetravalent Sn in r²SCAN is often half the real one."], "structure": {"cell": {"a": 6.394, "c": 8.29}, "sites": [["Cs", "2a", 0, 0, 0], ["Cs", "2c", 0, 0.5, 0.25], ["Cd", "2b", 0, 0, 0.5], ["Sn", "2d", 0, 0.5, 0.75], ["O", "8g", 0.1275, 0.2726, 0.6245]], "relaxed_in": "r²SCAN", "starting_structure": "a calculated one, made by putting other elements into a structure from the Materials Project or the Crystallography Open Database and relaxing it with the learned potential PET-OMat"}, "values": {"electron_mass_mₑ": 0.38, "electron_density_of_states_mass_mₑ": 0.37, "effective_density_of_conduction_states_at_300_K_per_cm3": 5.7e+18, "conduction_bottom_at": "Γ", "distance_to_the_next_conduction_band_eV": 3.1, "hole_mass_mₑ": 4.4, "hole_masses_by_direction_mₑ": {"in the ab plane": 5.2, "along c": 3.5}, "hole_density_of_states_mass_mₑ": 5.5, "effective_density_of_valence_states_at_300_K_per_cm3": 3.3e+20, "valence_top_at": "Γ", "distance_to_the_next_valence_band_eV": 0.13}, "ground_state": {"method": "r²SCAN", "program": "dft", "energy_above_hull_meV_per_atom": 49, "magnetic_order": "none"}, "run_times": {"this_property": ["r²SCAN single point with band energies, 3 runs (8 atoms, 4×4×4 k-mesh): from 15 s (bands at 24 k-points) to 33 s (bands at 75 k-points) on 4 vCPUs (Intel Xeon), summing to 73 s.", "r²SCAN single point with band energies, 3 runs (8 atoms, 4×4×4 k-mesh): from 9 s (bands at 320 k-points) to 21 s (bands at 236 k-points) on 16 vCPUs, summing to 45 s.", "BoltzTraP2, band interpolation and Boltzmann transport (8 atoms, 6 bands, 363 irreducible k-points): 16 s on 4 vCPUs (AMD EPYC).", "Together these used 18 vCPU-minutes."]}}